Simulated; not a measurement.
{"formula": "InNbO4", "space_group": "C2/m", "property": "point defect", "of": {"defect": "F on O's site", "site": ["O", "4i", 0.1312, 0, 0.9877]}, "method": {"name": "HSE06 supercell at one k-point, with the atoms held where r²SCAN left them after a search in PBEsol, and corrected for its size", "program": "VASP 6.6.1, with our DFT code for the band gap and the permittivities, and pydefect 0.10.1 for the correction"}, "notes": ["The remaining notes are on the crystal's structure and ground state.", "In a wide-gap oxide of Ti, V, Nb, Ta, Mo or W, the gap in r²SCAN is typically 0 to 15% below the measured edge of absorption, by our tests."], "caution": "Some of these results are doubtful; see the notes after them.", "values": {"stable_charges": null, "transition_levels": null}, "structure": {"cell": {"a": 13.252, "b": 3.89, "c": 6.967, "beta": 107.35}, "sites": [["In", "4i", 0.1942, 0, 0.2986], ["Nb", "4i", 0.0985, 0, 0.7177], ["O", "4i", 0.0502, 0, 0.3695], ["O", "4i", 0.1312, 0, 0.9877], ["O", "4i", 0.2468, 0, 0.6472], ["O", "4i", 0.3731, 0, 0.3051]], "relaxed_in": "r²SCAN", "starting_structure": "a calculated one from the Open Quantum Materials Database"}, "ground_state": {"method": "r²SCAN", "program": "our DFT code", "energy_above_hull_meV_per_atom": 45, "magnetic_order": "none"}, "notes_on_the_results": {"notes": ["Charges from +1 to −1 were calculated, in a supercell of 72 atoms whose images lie 9.9 Å apart. There, at one mean-value k-point, away from Γ, VASP relaxed twelve defect structures with PBEsol, and then, with r²SCAN, the best at each charge that the defect held. A relaxation stops, often at its first step in the second functional, once it is predicted to gain under 4 meV more in the first or 8 meV in the second, and that gain is counted. One that runs out of steps may have up to 50 meV left. The size correction (after Kumagai and Oba) uses a static permittivity of 11 to 32 by axis. Of three sites it is on the one that is lowest at a charge of +1, by 0.04 and 0.29 eV in PBEsol. Its other charges were started only there, and on another site its levels may differ. Of the four sites that O has, only three were calculated.", "VASP then ran HSE06 on three of the defect's structures and on the perfect cell, with the atoms held. Those are the states that were stable in r²SCAN or might become so, and the hybrid hasn't tested any other charge. The valence-band top is the perfect cell's highest level, moved by r²SCAN's step from its k-point to the true top, and the gap of 5.1 eV is HSE06's by our DFT code.", "Its levels in HSE06 aren't settled, since not every run finished soundly.", "Counting from the valence-band top, the study from r²SCAN's energies, in the same gap, has (+1/0) at 3.99 eV.", "These further numbers aren't settled. By HSE06's own states, at +1 and 0, (+1/0) lies 1.08 eV below the conduction-band bottom.", "The remaining notes are on the crystal's structure and ground state.", "The crystal lies 45 meV per atom above another structure of this formula, a measured one (COD 1524100) in space group P2/c."], "on_the_method": {"known_error": "Twenty donors' levels were 0.13 eV from measured ones on average, but the eight deeper than 0.1 eV were 0.3 off and the worst 1.2."}}, "run_times": {"this_property": ["Our DFT code, r²SCAN single point (12 atoms, 72 k-points): 7 s on 4 vCPUs (Intel Xeon).", "Our DFT code, HSE06 single point with band energies (12 atoms, 36 k-points, bands at 5 k-points): 40 s on 16 vCPUs (Intel Xeon).", "Our DFT code, r²SCAN single point with band energies (12 atoms, 135 k-points, bands at 4 k-points): 13 s on 4 vCPUs (Intel Xeon).", "Our DFT code, r²SCAN DFPT Γ-point phonons, permittivity and Born charges with their ground state (12 atoms, 72 k-points, further k-points of its own for the field's response): 22 s on 16 vCPUs (AMD EPYC).", "pydefect, finite-size charge corrections, 13 runs: 2 to 3 s each on 4 vCPUs, summing to 29 s.", "Its runs, timed or not, include those on the perfect crystal, and the semilocal search for the defect's structures."]}}